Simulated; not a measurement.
{"formula": "NbSe2ICl", "space_group": "P-1", "property": "effective masses", "method": {"name": "r²SCAN+rVV10 without spin–orbit coupling or phonons, as the bare bands' conductivity masses, averaged over each edge's carriers at 300 K", "program": "The DFT code and BoltzTraP2 26.3.1", "known_error": "In our tests against HSE06 with spin–orbit coupling, r²SCAN's mean masses were 8% off for the electrons of 12 semiconductors and 13% off for the holes of nine, which were mostly too light."}, "notes": ["A carrier's mass is the harmonic mean over directions.", "The distance to the next band is the least at one k-point, among the states within 0.1 eV of the edge.", "Spin–orbit coupling on its heavy atoms can change the masses markedly.", "Coordinates of k are in the reciprocal axes of the conventional cell.", "The remaining notes are on the crystal's structure and ground state.", "The gap in r²SCAN+rVV10 is typically 20 to 30% too narrow, by our tests."], "structure": {"cell": {"a": 6.619, "b": 6.78, "c": 7.32, "alpha": 72.36, "beta": 68.05, "gamma": 62.85}, "sites": [["Nb", "2i", 0.2499, 0.1119, 0], ["Se", "2i", 0.3947, 0.9556, 0.3249], ["Se", "2i", 0.4565, 0.2689, 0.129], ["I", "2i", 0.1693, 0.5634, 0.744], ["Cl", "2i", 0.0104, 0.8653, 0.2097]], "relaxed_in": "r²SCAN+rVV10", "starting_structure": "a calculated one, made by putting other elements into a structure from the Materials Project or the Crystallography Open Database and relaxing it with the learned potential PET-OMat"}, "values": {"electron_mass_mₑ": 1.3, "electron_masses_by_direction_mₑ": {"at 19° from b": 0.6, "at 5° from the normal to the bc plane": 2.6, "at 4° from c": 4.5}, "electron_mass_within_layers_mₑ": 1.1, "electron_density_of_states_mass_mₑ": 2.0, "effective_density_of_conduction_states_at_300_K_per_cm3": 7.3e+19, "conduction_bottom_at": "zone-boundary point k = (0.5, 0, 0)", "distance_to_the_next_conduction_band_eV": 0.65, "hole_mass_mₑ": 3.0, "hole_masses_by_direction_mₑ": {"at 17° from [1−11]": 2.2, "at 5° from [1−1−1]": 2.6, "at 4° from [11−1]": 6.2}, "hole_mass_within_layers_mₑ": 2.9, "hole_density_of_states_mass_mₑ": 5.4, "effective_density_of_valence_states_at_300_K_per_cm3": 3.2e+20, "valence_top_at": "zone-boundary point k = (0, 0.5, 0)", "distance_to_the_next_valence_band_eV": 0.51}, "ground_state": {"method": "r²SCAN+rVV10", "program": "dft", "energy_above_hull_meV_per_atom": 5, "magnetic_order": "none"}, "run_times": {"this_property": ["r²SCAN+rVV10 single point with band energies, 5 runs (10 atoms, 48 k-points): from 7 s (bands at 106 k-points) to 9 s (bands at 320 k-points) on 16 vCPUs (AMD EPYC), summing to 41 s.", "BoltzTraP2, band interpolation and Boltzmann transport (10 atoms, 3 bands, 620 irreducible k-points): 8 s on 4 vCPUs (AMD EPYC).", "Together these used 11 vCPU-minutes."]}}